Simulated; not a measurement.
{"formula": "Rb2La2CeS6", "space_group": "C2/m", "property": "band gap", "method": {"name": "HSE06, without phonons or spin–orbit coupling, but for the values that name the coupling", "program": "dft", "known_error": "In our three tests on gaps that end in an empty f level, HSE06 without spin–orbit coupling lay 0 to 1.1 eV above the measured optical gap."}, "notes": ["Coordinates of k are in the reciprocal axes of the conventional cell.", "The remaining notes are on the crystal's structure and ground state.", "r²SCAN leaves the 4f electron of trivalent Ce at the Fermi level, which can make an insulator a metal. A partly filled 4f shell has several states in r²SCAN, and a calculation can end in one that is up to 0.1 eV per atom above the lowest."], "caution": "The crystal's structure or ground state is in some doubt; see the notes after the results.", "structure": {"cell": {"a": 7.33, "b": 12.587, "c": 8.052, "beta": 107.76}, "sites": [["Rb", "4g", 0, 0.1699, 0], ["La", "4h", 0, 0.3345, 0.5], ["Ce", "2c", 0, 0, 0.5], ["S", "4i", 0.2489, 0, 0.308], ["S", "8j", 0.2225, 0.1607, 0.6916]], "relaxed_in": "r²SCAN+rVV10", "starting_structure": "a calculated one from the Alexandria database"}, "values": {"band_gap_eV": 2.52, "gap_type": "direct", "valence_top_at": "zone-boundary point k = (0, 1, 0)", "conduction_bottom_at": "zone-boundary point k = (0, 1, 0)", "least_direct_gap_eV": 2.52, "band_gap_with_spin_orbit_eV": 2.44}, "ground_state": {"method": "r²SCAN+rVV10", "program": "dft", "energy_above_hull_meV_per_atom": 54, "band_gap_eV": 1.45, "magnetic_order": "none"}, "notes_on_the_results": {"notes": ["The gap with spin–orbit coupling is HSE06's, less the 0.08 eV that the coupling takes from the gap in r²SCAN on this structure.", "The remaining notes are on the crystal's structure and ground state.", "Its Ce comes out tetravalent, with no moment, which is doubtful in a compound without N, O, F or Cl: in our tests Ce was trivalent in all 30 such compounds that had a gap and a measured structure, though most of their formulas ask for that. So the real crystal, if it exists, may have moments on Ce, and then a narrower gap or none, whatever the method's usual error."]}, "run_times": {"this_property": ["HSE06 single point with band energies (11 atoms, 45 k-points, bands at 5 k-points): 4.6 min on 16 vCPUs (Intel Xeon).", "r²SCAN single point, 2 runs (11 atoms): 7 s (24 k-points) and 17 s (5×5×5 k-mesh) on 4 vCPUs (AMD EPYC).", "r²SCAN single point with band energies (11 atoms, 24 k-points, bands at 78 k-points): 14 s on 16 vCPUs (AMD EPYC).", "r²SCAN single point with band energies (11 atoms, 24 k-points, bands at 45 k-points): 27 s on 4 vCPUs (AMD EPYC).", "r²SCAN+SOC single point with band energies (11 atoms, 24 k-points, with a search for the band edges over many further k-points): 18 s on 16 vCPUs (Intel Xeon).", "Together these used 85 vCPU-minutes.", "Of these, the runs added for a study of the band edges with spin–orbit coupling (methods run: r²SCAN, r²SCAN+SOC) used 12 vCPU-minutes.", "A calculation may also rest on runs that weren't added for it."]}}